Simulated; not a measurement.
{"formula": "Ba2Rh5B4", "space_group": "Fmmm", "property": "electric field gradients and quadrupole couplings", "method": {"name": "r²SCAN", "program": "dft", "known_error": "In our tests on 74 crystals, 83 quadrupole couplings of various elements lay typically 10% from the measured ones, and within 25% four times in five, though small ones can be far off."}, "notes": ["The gradients are for atoms at rest. Vzz is the tensor's principal value of largest size. A coupling is the size of eQVzz/h, for the isotope's tabulated quadrupole moment Q (Stone, IAEA, INDC(NDS)-0833, 2021). A site's number counts its element's sites in the structure's order."], "caution": "Some of these results are doubtful; see the notes after them.", "values": {"sites": {"Ba": {"Vzz_1e21_V_per_m2": -19.1, "asymmetry": 0.83, "isotope": "137Ba", "quadrupole_coupling_size_MHz": 109, "highest_NQR_line_MHz": 60.6}, "Rh1": {"Vzz_1e21_V_per_m2": -9.06, "asymmetry": 0.75}, "Rh2": {"Vzz_1e21_V_per_m2": 5.9, "asymmetry": 0.48}, "Rh3": {"Vzz_1e21_V_per_m2": 9.21, "asymmetry": 0.06}, "B": {"Vzz_1e21_V_per_m2": 0.55, "asymmetry": 0.58, "Vzz_axis": "at 80° to its shortest bond (to Rh)", "isotope": "11B", "quadrupole_coupling_size_MHz": 0.536, "highest_NQR_line_MHz": 0.282}}}, "structure": {"cell": {"a": 5.618, "b": 10.44, "c": 11.288}, "sites": [["Ba", "8i", 0, 0, 0.3548], ["Rh", "4a", 0, 0, 0], ["Rh", "8e", 0.25, 0.25, 0], ["Rh", "8f", 0.25, 0.25, 0.25], ["B", "16m", 0, 0.1692, 0.1257]], "relaxed_in": "r²SCAN", "starting_structure": "a calculated one, made by putting other elements into a structure from the Materials Project or the Crystallography Open Database and relaxing it with the learned potential PET-OMat"}, "ground_state": {"method": "r²SCAN", "program": "dft", "energy_above_hull_meV_per_atom": 6, "magnetic_order": "none"}, "notes_on_the_results": {"notes": ["By Löwdin's projections, B's p orbital along the axis of Vzz holds 0.75 electrons, and the two across it 0.83 each on average. These counts move charge from anions to cations, so they compare only between sites with like neighbours, and to about 0.03 electron. In our tests an imbalance of under 0.2 electron followed the gradient poorly.", "At Ba, Rh1, Rh2 and Rh3, a coarser mesh of k-points may change the gradient by up to a quarter, or by 0.04 × 10²¹ V/m² where it is small.", "Where the asymmetry is near 1, Vzz's sign and axis say little."]}, "run_times": {"this_property": ["r²SCAN single point with electric field gradients, 2 runs (11 atoms): 12 s (1,215 k-points) and 14 s (640 k-points) on 16 vCPUs (AMD EPYC).", "r²SCAN single point (11 atoms, 640 k-points): 12 s on 16 vCPUs (AMD EPYC).", "Together these used 10 vCPU-minutes."]}}